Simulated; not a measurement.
{"formula": "Sc6ZnSb2", "space_group": "P-62m", "property": "orbital make-up of the electronic states", "method": {"name": "r²SCAN, with Löwdin's projections of the states", "program": "our DFT code", "known_error": "In our tests on 61 crystals, our DFT code and VASP agreed within 0.05 eV on a centre and 1 point on a share nine times in ten, but another choice of orbitals often changes a share by 10 to 60% of itself, and typically moves a centre by 0.1 eV, or by 0.3 for an early metal's d and 0.7 for a metal's p."}, "notes": ["Our DFT code projects the states on free atoms' orbitals, made orthogonal by Löwdin's method, and our own script averages over energy, so counts and shares are approximate.", "A shell's centre is the mean energy of the middle 80% of its filled states, over all its element's atoms, and its marks are the means around their 10% and 90% points. Its count includes its share of the bonds, so a formally empty shell has one too.", "In our tests against measurement (in arXiv:1505.05245 and arXiv:2007.11150), r²SCAN put the d states of Zn and Cd 1.6 to 3.2 eV too high.", "Energies are from the Fermi level, and states are counted down to −17 eV. A shell may have gaps between its marks, so its centre is a mean and needn't be a level. Weight in a distant band can pull a mark far out, and the centre too.", "Densities of states are of both spins, and are converged to about 5%, except beside narrow peaks and in dips. Those at the Fermi level are averaged over about 0.1 eV, so beside a steep edge they take in its tail.", "The rest of the states lies in shells that aren't named, such as most elements' outer s, or in no orbital, as between the atoms. Most metals' empty p shells aren't projected on, so their neighbours' counts and shares take in part of that weight.", "The d shell of Sc is wide enough to take in part of the neighbours' states, so its weight in the filled states and at the Fermi level can be too high.", "These states are calculated without spin–orbit coupling, which would split Sb 5p.", "The remaining notes are on the crystal's structure and ground state.", "r²SCAN can give a metal moments that are too large, or that the real one lacks, and can choose the wrong order."], "values": {"filled_shells": {"Sc 3d": {"electrons_per_atom": 1.9, "centre_eV": -1.52, "lower_mark_eV": -4.5, "upper_mark_eV": -0.3}, "Zn 3d": {"electrons_per_atom": 9.9, "centre_eV": -7.11, "lower_mark_eV": -7.2, "upper_mark_eV": -7.0}, "Sb 5s": {"electrons_per_atom": 1.6, "centre_eV": -10.2, "lower_mark_eV": -10.7, "upper_mark_eV": -8.4}, "Sb 5p": {"electrons_per_atom": 4.1, "centre_eV": -3.44, "lower_mark_eV": -4.8, "upper_mark_eV": -1.8}}, "states_at_the_fermi_level_per_eV_per_atom": 0.53, "mean_states_per_eV_per_atom_in_ranges_from_the_fermi_level": {"−1.5 to 0 eV": 0.72, "−0.3 to 0 eV": 0.54, "0 to 0.3 eV": 0.77, "0 to 1.5 eV": 0.97}, "shares_at_the_fermi_level_percent": {"Sc 3d": 86, "Sb 5p": 3, "the rest": 11}, "states_at_the_fermi_level_per_eV_per_atom_of_its_element": {"Sc 3d": 0.68, "Zn 3d": 0.019, "Sb 5s": 0.003, "Sb 5p": 0.068}}, "structure": {"cell": {"a": 7.624, "c": 4.086}, "sites": [["Sc", "3f", 0.4059, 0, 0], ["Sc", "3g", 0.7598, 0, 0.5], ["Zn", "1a", 0, 0, 0], ["Sb", "2d", "1/3", "2/3", 0.5]], "relaxed_in": "r²SCAN", "starting_structure": "a calculated one from the Alexandria database"}, "ground_state": {"method": "r²SCAN", "program": "our DFT code", "energy_above_hull_meV_per_atom": 22, "magnetic_order": "ferromagnetic"}, "notes_on_the_results": {"notes": ["Within 1.5 eV of the Fermi level the density of states, per eV and atom and averaged over about 0.1 eV, is highest (1.42) at +0.90 eV. Within 1.5 eV of the Fermi level it is lowest (0.51) at −1.45 eV."]}, "run_times": {"this_property": ["Our DFT code, r²SCAN single point with density of states (9 atoms, 324 k-points, 1,600-point k-mesh for the density of states, spin-polarised): 73 s on 16 vCPUs (AMD EPYC)."]}}